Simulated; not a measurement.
{"formula": "Y6As5F", "space_group": "C2/m", "property": "optical response and colour of a metal", "method": {"name": "r²SCAN", "program": "dft", "known_error": "In our tests on 21 metals, its reflectance near 633 nm missed the measured one by 4 percentage points in the median, but by 19 to 28 in copper, TiN and AuAl₂, and in an earlier test by 38 in VN."}, "notes": ["The spectrum is that of independent particles, without local fields or spin–orbit coupling. The free electrons' damping isn't calculated, but taken as 0.1 eV. The transitions between bands are smeared by 0.1 eV, and their lifetimes, which would smooth peaks and dips, are left out.", "A reflectance is a flat surface's at normal incidence, and the colour is that of its mirror reflection in daylight. They and ε are means over polarisations. The film is free-standing and has that mean ε, and the sunlight is AM1.5G. The sphere is far smaller than the wavelength, and a value for a range is a mean over photon energy.", "The lowest plasmon is taken as the first energy at which ε₁ rises through zero with an ε₂ under 2, or under 5 if that zero is sharp. The strongest peak of energy loss can lie far higher. Over 8 eV ε₁ often grazes zero, so the plasmon can be many eV wide, and another zero could have counted. Its energy hasn't been tested against measurement."], "structure": {"cell": {"a": 7.039, "b": 12.164, "c": 7.034, "beta": 109.44}, "sites": [["Y", "4i", 0.2442, 0, 0.7555], ["Y", "8j", 0.2455, 0.17, 0.2469], ["As", "2a", 0, 0, 0], ["As", "4g", 0, 0.3348, 0], ["As", "4h", 0, 0.1669, 0.5], ["F", "2d", 0, 0.5, 0.5]], "relaxed_in": "r²SCAN", "starting_structure": "a guess, made by putting other elements into a known structure and scaling its cell"}, "values": {"unscreened_plasma_energy_of_free_electrons_eV": 3.41, "polarisation_of_plasmon_and_onset": "none, as they are those of the mean ε", "lowest_plasmon_eV": 16.01, "interband_onset_eV": null, "reflectance_percent": {"450 nm": 32, "550 nm": 33, "633 nm": 27, "650 nm": 25}, "permittivity_at_633_nm": {"ε1": 8.8, "ε2": 3.6}, "interband_ε2": {"0.5 eV": 16, "0.75 eV": 7.5, "1 eV": 4.2, "1.25 eV": 2.7, "1.5 eV": 2.2, "2 eV": 3.9, "3 eV": 7.6, "5 eV": 8.2}, "colour_CIELAB": {"L*": 63, "a*": -4, "b*": 0, "C*": 4}, "sunlight_absorbed_by_an_opaque_piece_percent": 64, "daylight_through_a_10_nm_film_percent": 49, "width_of_hyperbolic_range_eV": 0.0, "absorption_of_a_small_sphere_in_water_um2_per_um3": {"400 to 700 nm": 11, "700 to 1350 nm": 14}, "mean_interband_ε2_from_800_to_2500_nm": 5.4}, "ground_state": {"method": "r²SCAN", "program": "dft", "energy_above_hull_meV_per_atom": 91, "magnetic_order": "none"}, "notes_on_the_results": {"notes": ["The mean ε₁ first rises through zero at 1.28 eV, but with an ε₂ of 3.1 that is too damped to count as a plasmon. With such a loss a zero counts only if its width is under a fifth of its energy, and this one's width is 0.36 eV. The lowest zero that is sharp, or has little loss, is the plasmon at 16.01 eV.", "Up to 8 eV, the mean ε₂ of the transitions between bands has a local peak of 9.2 at 4.4 eV. It is already over 1 at 0.3 eV, the lowest energy that is looked at, so no onset is given. A clear window, in which it stays under 1 just above the plasmon, is looked for only where the plasmon lies under 5 eV.", "At 633 nm, depending on the polarisation, the reflectance runs from 26 to 29%, a contrast of 3 points.", "Between 0.5 and 5 eV, a small sphere of it in water absorbs with its most prominent peak at 1.12 eV, where its cross-section for each volume is 31 μm² per μm³ and ε is −3.0 + 3.0i for the polarisation that absorbs most. By 5 eV that cross-section has risen further, to 43. The sphere's plasmon needs ε₁ near −3.5 and a small ε₂.", "From 1.24 eV to 1.35 eV, ε₁ is negative for one polarisation and positive for another, and that is the widest of several such stretches. But to count as hyperbolic it has to be larger in size than ε₂ in both, and no such range is 0.05 eV wide. Within that stretch it comes nearest at 1.29 eV, where ε is −1.1 + 3.9i at 35° from a and 0.93 + 3.2i along b."]}, "run_times": {"this_property": ["r²SCAN single point with independent-particle optics (12 atoms, 6×6×6 k-mesh, 186 bands, k·p interpolation between the k-points): 77 s on 16 vCPUs (Intel Xeon)."]}}